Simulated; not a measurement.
{"formula": "Ga2O3", "crystal": "β-Ga2O3", "space_group": "C2/m", "property": "how much a point defect lowers the lattice thermal conductivity", "of": {"defect": "Ca on Ga's site", "site": "4i (0.3412, 0, 0.1853)", "charge": -1, "unpaired_electrons": 0, "guest's_distance_from_that_site_in_r²SCAN_Å": 0.1, "masses_amu": {"Ca": 40.1, "Ga": 69.7}, "1e20_per_cm3_as_percent_of_the_atoms": 0.11}, "series": ["Defects on Ga's site in β-Ga2O3, at a charge of −1, as scatterers of heat", "Ca on Ga's site in β-Ga2O3, at each charge, as a scatterer of heat", "Ca on Ga's site in different crystals, at a charge of −1, as a scatterer of heat"], "method": {"programs": "VASP 6.6.1 for the forces, phono3py 4.13 for three-phonon scattering and the Boltzmann equation, FourPhonon 1.3 for four-phonon scattering, and our own scripts for the sum over the three lowest branches, isotope scattering (by Tamura's formula), relaxations, force constants and T-matrix", "steps": ["The defect's spin and starting structure were taken from a separate search of ours in VASP, among several structures. By that search's energies in r²SCAN, set against HSE06's band edges, this is its stable charge for Fermi levels from 1.24 to 4.2 eV above the valence-band top, in a gap of 4.2 eV.", "It was relaxed in r²SCAN in supercells of 90 and 160 sites, and from r²SCAN's structure in HSE06 and in PBEsol in 90, each at that method's own lattice constants, in a uniform background charge. Its distances and stretching constants are given for the large supercell in r²SCAN, and for the small one in the other two.", "In each of those, force constants were calculated for the guest and its first neighbours, and for any far-moved or spin-bearing atoms and their neighbours, by moves of ±0.02 Å, with symmetry used for equivalent atoms. In r²SCAN's small supercell that was done for the nearest 16 atoms, out to about the second neighbours, and every method takes the outer ones' part from there. HSE06 and PBEsol take the change from the small supercell to the large one from r²SCAN. Further out, to about 9 Å, the change in the force constants comes from the defect's strain and the pure crystal's third-order constants.", "Each phonon's rate of scattering is the T-matrix's, which holds to all orders for one defect in an endless crystal (after Mingo and others, 2010). It's averaged over the defect's orientations, multiplied by the concentration, and added to the phonon's other rates. A rate that is given for a frequency is a weighted mean over the phonons within about 12% of it, each scaled to it as the fourth power (or within about 20% and as the square, for the pure crystal's). So near a sharp resonance it can be far from the rate at that very frequency. Mass and bonds interfere, so their separate parts don't add up to the whole. A resonance here is a frequency at which one scattering channel's phase shift rises through an odd multiple of π/2, where that channel scatters as strongly as it can. It may be sharp or very broad, and is counted only if the shift goes on by at least 0.1π before it falls back. The shifts are found with the crystal's spectrum smoothed over about 0.2% of its highest frequency, so a resonance that needs a sharper feature of that spectrum, such as a flat band's edge, isn't counted. In 200 tests on coarser grids of frequencies and wavevectors, 96% gave the same result within 3%. In the others the lowest resonance moved by up to 60%, or was found on only one grid.", "The pure crystal was relaxed in each method, at 0 K and with no thermal expansion. HSE06's was relaxed in r²SCAN with the hybrid's change in the forces and stress added, as found in a supercell of 90 atoms.", "Its harmonic force constants come from moving each atom by ±0.02 Å, in r²SCAN in a supercell of 160 atoms. HSE06's and PBEsol's are those, plus the method's own difference from r²SCAN in 90 atoms. Each supercell has one k-point, away from Γ, and a cutoff of 420 eV. The dipoles' long-range part has VASP's Born charges in PBEsol, and the electronic permittivity in r²SCAN from our DFT code. It's multiplied by 1.05 in HSE06 and 0.91 in PBEsol, as fitted to their distant force constants.", "Its third- and fourth-order constants were fitted to the forces in small, randomly shaken supercells, in r²SCAN and in PBEsol. HSE06 has no fit of its own. It takes r²SCAN's, with the third order multiplied by 0.99, the ratio of the two methods' cubic forces in one shaken supercell.", "The conductivity is the lattice's alone, with three-phonon, four-phonon and natural isotope scattering, and is a mean over directions unless one is named. Relaxation times were summed over a mesh of 2,990 wavevectors, except in the three lowest branches, which our own script summed over 6,000 distinct ones that crowd towards Γ. There the three- and four-phonon rates are interpolated, with the three-phonon ones near Γ calculated on meshes two and four times as fine. For longer waves than were calculated, both are taken to fall as the square of the frequency. What the full solution of the Boltzmann equation adds to the relaxation times' result was taken from a mesh of 126 wavevectors, and the tunnelling between branches was added."], "known_error": "This method missed our pass mark against measurements at 300 K. For 11 impurities that give few free carriers, r²SCAN's added thermal resistivity is typically off by a factor of 1.6, either way, where the mark was 1.5. The worst three are off by 2.5 to 3, and the conductivity itself typically by 22%. Of 21 pairs of their samples that differ clearly, 15 are in the right order. A twelfth impurity gave no result. No oxide is in that check. It's much worse for dopants that give free carriers. For five in Si, 3C-SiC and GaN, the measured added resistivity is typically four times r²SCAN's, and can be far more, probably because the carriers' own scattering is left out. So these values aren't those of a crystal with that many free carriers. The change in the force constants is cut off beyond the nearest atoms, in every method alike. Against r²SCAN's own forces for a frozen sound wave, on ten dopants, that put the bonds' part of the scattering off by about 10% in the middle of the acoustic band, and by a typical factor of 1.5 (2.7 at worst) at the lowest frequencies tested, either way. Against published calculations of 12 defects, r²SCAN's added resistivity is within 40% for nine. For three shallow dopants it's about two to four times smaller than theirs, which we haven't explained."}, "results": {"r²SCAN": {"mean_conductivity_at_300_K_without_free_carriers_W_per_m_K": {"pure": 19.0, "1e17 per cm³": 19.0, "1e18 per cm³": 19.0, "1e19 per cm³": 18.8, "1e20 per cm³": 17.0, "1e21 per cm³": 11.0}, "defects_per_cm3_that_lower_it_by": {"a tenth": 9e+19, "half": "over 1e21"}, "with_1e20_defects_per_cm3": {"fall_at_300_K_percent": 11, "added_thermal_resistivity_at_300_K_m_K_per_kW": 6.4, "conductivity_at_300_K_with_part_of_the_scattering_W_per_m_K": {"the change of mass alone": 18.7, "the change of the bonds alone": 16.6}, "other_conductivities_W_per_m_K": {"along a, at 300 K": {"pure": 14.1, "with_defects": 12.8}, "along b, at 300 K": {"pure": 24.5, "with_defects": 21.5}, "across a and b, at 300 K": {"pure": 18.6, "with_defects": 16.6}, "at 200 K": {"pure": 32.5, "with_defects": 26.9}, "at 400 K": {"pure": 13.6, "with_defects": 12.5}, "at 600 K": {"pure": 8.71, "with_defects": 8.28}, "with boundaries that limit free paths to 20 nm, at 300 K": {"pure": 6.17, "with_defects": 5.64}, "with boundaries that limit free paths to 100 nm, at 300 K": {"pure": 10.2, "with_defects": 9.0}, "with boundaries that limit free paths to 1000 nm, at 300 K": {"pure": 15.0, "with_defects": 13.1}}, "below_which_half_of_the_heat_is_carried_by_relaxation_times_at_300_K": {"frequency_THz": {"pure": 2.3}, "free_path_nm": {"pure": 79}}, "mean_scattering_rates_of_phonons_at_300_K_per_ns": {"1 THz": {"by_the_defects": 0.25, "by_their_mass_alone": 0.014, "by_their_bonds_alone": 0.26, "in_the_pure_crystal": 16}, "1.5 THz": {"by_the_defects": 1.3, "by_their_mass_alone": 0.072, "by_their_bonds_alone": 1.5, "in_the_pure_crystal": 36}, "2 THz": {"by_the_defects": 5.1, "by_their_mass_alone": 0.26, "by_their_bonds_alone": 6.7, "in_the_pure_crystal": 63}, "3 THz": {"by_the_defects": 34, "by_their_mass_alone": 1.1, "by_their_bonds_alone": 67, "in_the_pure_crystal": 130}, "4 THz": {"by_the_defects": 47, "by_their_mass_alone": 7.3, "by_their_bonds_alone": 58, "in_the_pure_crystal": 210}, "6 THz": {"by_the_defects": 51, "by_their_mass_alone": 22, "by_their_bonds_alone": 48, "in_the_pure_crystal": 320}}}, "lowest_resonance": {"frequency_THz": 5.8}, "the_guest's_neighbours": [{"to": "1 O", "distance_Å": 2.16, "stretching_constant_eV_per_Å2": 7.3}, {"to": "2 O", "distance_Å": 2.21, "stretching_constant_eV_per_Å2": 6.1}, {"to": "1 O", "distance_Å": 2.28, "stretching_constant_eV_per_Å2": 4.3}, {"to": "2 O", "distance_Å": 2.31, "stretching_constant_eV_per_Å2": 3.4}], "Ga's_neighbours_in_the_pure_crystal": [{"to": "3 O", "distance_Å": 1.95, "stretching_constant_eV_per_Å2": 6.1}, {"to": "1 O", "distance_Å": 2.01, "stretching_constant_eV_per_Å2": 3.3}, {"to": "2 O", "distance_Å": 2.08, "stretching_constant_eV_per_Å2": 1.2}], "principal_stiffnesses_against_moving_that_atom_alone_eV_per_Å2": {"Ca": [10.7, 16.4, 17.8], "Ga in the pure crystal": [13.7, 18.4, 19.8]}}, "HSE06": {"mean_conductivity_at_300_K_without_free_carriers_W_per_m_K": {"pure": 16.4, "1e17 per cm³": 16.4, "1e18 per cm³": 16.4, "1e19 per cm³": 16.3, "1e20 per cm³": 15.0, "1e21 per cm³": 10.3}, "defects_per_cm3_that_lower_it_by": {"a tenth": 1.2e+20, "half": "over 1e21"}, "with_1e20_defects_per_cm3": {"fall_at_300_K_percent": 8.5, "added_thermal_resistivity_at_300_K_m_K_per_kW": 5.7, "conductivity_at_300_K_with_part_of_the_scattering_W_per_m_K": {"the change of mass alone": 16.2, "the change of the bonds alone": 14.8}, "other_conductivities_W_per_m_K": {"along a, at 300 K": {"pure": 12.1, "with_defects": 11.3}, "along b, at 300 K": {"pure": 20.9, "with_defects": 18.8}, "across a and b, at 300 K": {"pure": 16.3, "with_defects": 15.0}, "at 200 K": {"pure": 27.7, "with_defects": 23.9}, "at 400 K": {"pure": 11.8, "with_defects": 11.1}, "at 600 K": {"pure": 7.61, "with_defects": 7.34}, "with boundaries that limit free paths to 20 nm, at 300 K": {"pure": 5.65, "with_defects": 5.24}, "with boundaries that limit free paths to 100 nm, at 300 K": {"pure": 9.04, "with_defects": 8.19}, "with boundaries that limit free paths to 1000 nm, at 300 K": {"pure": 13.1, "with_defects": 11.8}}, "below_which_half_of_the_heat_is_carried_by_relaxation_times_at_300_K": {"frequency_THz": {"pure": 2.2}, "free_path_nm": {"pure": 74}}, "mean_scattering_rates_of_phonons_at_300_K_per_ns": {"1 THz": {"by_the_defects": 0.21, "by_their_mass_alone": 0.014, "by_their_bonds_alone": 0.22, "in_the_pure_crystal": 21}, "1.5 THz": {"by_the_defects": 1.2, "by_their_mass_alone": 0.072, "by_their_bonds_alone": 1.2, "in_the_pure_crystal": 47}, "2 THz": {"by_the_defects": 4.4, "by_their_mass_alone": 0.26, "by_their_bonds_alone": 5.1, "in_the_pure_crystal": 82}, "3 THz": {"by_the_defects": 23, "by_their_mass_alone": 1.2, "by_their_bonds_alone": 51, "in_the_pure_crystal": 160}, "4 THz": {"by_the_defects": 46, "by_their_mass_alone": 8.1, "by_their_bonds_alone": 56, "in_the_pure_crystal": 280}, "6 THz": {"by_the_defects": 51, "by_their_mass_alone": 24, "by_their_bonds_alone": 47, "in_the_pure_crystal": 380}}}, "lowest_resonance": {"frequency_THz": 6.1}, "the_guest's_neighbours": [{"to": "1 O", "distance_Å": 2.16, "stretching_constant_eV_per_Å2": 7.0}, {"to": "2 O", "distance_Å": 2.19, "stretching_constant_eV_per_Å2": 6.1}, {"to": "1 O", "distance_Å": 2.27, "stretching_constant_eV_per_Å2": 4.0}, {"to": "2 O", "distance_Å": 2.3, "stretching_constant_eV_per_Å2": 3.3}], "Ga's_neighbours_in_the_pure_crystal": [{"to": "2 O", "distance_Å": 1.94, "stretching_constant_eV_per_Å2": 5.8}, {"to": "1 O", "distance_Å": 1.94, "stretching_constant_eV_per_Å2": 5.4}, {"to": "1 O", "distance_Å": 2.01, "stretching_constant_eV_per_Å2": 3.1}, {"to": "2 O", "distance_Å": 2.08, "stretching_constant_eV_per_Å2": 0.8}], "principal_stiffnesses_against_moving_that_atom_alone_eV_per_Å2": {"Ca": [10.7, 16.0, 17.6], "Ga in the pure crystal": [13.3, 17.4, 19.4]}}, "PBEsol": {"mean_conductivity_at_300_K_without_free_carriers_W_per_m_K": {"pure": 17.2, "1e17 per cm³": 17.2, "1e18 per cm³": 17.2, "1e19 per cm³": 17.0, "1e20 per cm³": 15.4, "1e21 per cm³": 10.1}, "defects_per_cm3_that_lower_it_by": {"a tenth": 9.6e+19, "half": "over 1e21"}, "with_1e20_defects_per_cm3": {"fall_at_300_K_percent": 10, "added_thermal_resistivity_at_300_K_m_K_per_kW": 6.7, "conductivity_at_300_K_with_part_of_the_scattering_W_per_m_K": {"the change of mass alone": 16.9, "the change of the bonds alone": 15.1}, "other_conductivities_W_per_m_K": {"along a, at 300 K": {"pure": 12.5, "with_defects": 11.4}, "along b, at 300 K": {"pure": 22.4, "with_defects": 19.8}, "across a and b, at 300 K": {"pure": 16.8, "with_defects": 15.1}, "at 200 K": {"pure": 29.1, "with_defects": 24.3}, "at 400 K": {"pure": 12.3, "with_defects": 11.4}, "at 600 K": {"pure": 7.93, "with_defects": 7.56}, "with boundaries that limit free paths to 20 nm, at 300 K": {"pure": 5.83, "with_defects": 5.36}, "with boundaries that limit free paths to 100 nm, at 300 K": {"pure": 9.48, "with_defects": 8.44}, "with boundaries that limit free paths to 1000 nm, at 300 K": {"pure": 13.8, "with_defects": 12.2}}, "below_which_half_of_the_heat_is_carried_by_relaxation_times_at_300_K": {"frequency_THz": {"pure": 2.2}, "free_path_nm": {"pure": 72}}, "mean_scattering_rates_of_phonons_at_300_K_per_ns": {"1 THz": {"by_the_defects": 0.3, "by_their_mass_alone": 0.016, "by_their_bonds_alone": 0.32, "in_the_pure_crystal": 18}, "1.5 THz": {"by_the_defects": 1.6, "by_their_mass_alone": 0.084, "by_their_bonds_alone": 1.9, "in_the_pure_crystal": 40}, "2 THz": {"by_the_defects": 6.5, "by_their_mass_alone": 0.31, "by_their_bonds_alone": 9.0, "in_the_pure_crystal": 70}, "3 THz": {"by_the_defects": 47, "by_their_mass_alone": 1.2, "by_their_bonds_alone": 69, "in_the_pure_crystal": 140}, "4 THz": {"by_the_defects": 43, "by_their_mass_alone": 8.8, "by_their_bonds_alone": 55, "in_the_pure_crystal": 230}, "6 THz": {"by_the_defects": 45, "by_their_mass_alone": 19, "by_their_bonds_alone": 44, "in_the_pure_crystal": 350}}}, "lowest_resonance": "none up to 7.5 THz, below which over 90% of the pure crystal's heat is carried", "the_guest's_neighbours": [{"to": "1 O", "distance_Å": 2.16, "stretching_constant_eV_per_Å2": 6.9}, {"to": "2 O", "distance_Å": 2.19, "stretching_constant_eV_per_Å2": 5.8}, {"to": "1 O", "distance_Å": 2.27, "stretching_constant_eV_per_Å2": 3.9}, {"to": "2 O", "distance_Å": 2.3, "stretching_constant_eV_per_Å2": 3.3}], "Ga's_neighbours_in_the_pure_crystal": [{"to": "3 O", "distance_Å": 1.95, "stretching_constant_eV_per_Å2": 5.7}, {"to": "1 O", "distance_Å": 2.02, "stretching_constant_eV_per_Å2": 3.2}, {"to": "2 O", "distance_Å": 2.08, "stretching_constant_eV_per_Å2": 1.2}], "principal_stiffnesses_against_moving_that_atom_alone_eV_per_Å2": {"Ca": [10.0, 15.2, 16.4], "Ga in the pure crystal": [12.6, 16.7, 18.4]}}}, "agreement": "At 300 K, 1e20 of these defects per cm³ lower the mean conductivity by 11% in r²SCAN, 8.5% in HSE06 and 10% in PBEsol. So the methods agree closely on the added resistivity, whose largest value is 1.18 times the smallest. Beside that of the Ga that it replaces, the guest's mean stiffness is 13% lower in r²SCAN, 12% lower in HSE06 and 13% lower in PBEsol. In every method the change of the bonds alone scatters more than that of mass. The lowest resonance is at 5.8 THz in r²SCAN and 6.1 THz in HSE06, but PBEsol has none in the range that was searched.", "structure": {"host": {"cell_in_Å": {"r²SCAN": {"a": 12.276, "b": 3.047, "c": 5.822, "β": 103.8}, "HSE06": {"a": 12.285, "b": 3.042, "c": 5.807, "β": 103.736}, "PBEsol": {"a": 12.273, "b": 3.049, "c": 5.811, "β": 103.733}}, "sites_in_r²SCAN": [["Ga", "4i", 0.0907, 0.0, 0.295], ["Ga", "4i", 0.3412, 0.0, 0.1853], ["O", "4i", 0.1647, 0.0, 0.6094], ["O", "4i", 0.1733, 0.0, 0.0629], ["O", "4i", 0.4963, 0.0, 0.7561]], "starting_structure": "a measured one from the Crystallography Open Database"}, "the_guest's_place_in_r²SCAN_as_fractions_of_the_cell": [0.345, 0.0, 0.202], "nearby_atoms_in_r²SCAN_in_Å_from_the_guest_with_x_along_a_and_y_in_the_plane_of_a_and_b": [["Ca", 0.0, 0.0, 0.0], ["O", 2.14, 0.0, 0.3], ["O", -0.52, -1.78, 1.19], ["O", -0.52, 1.78, 1.2], ["O", -2.09, 0.0, -0.9], ["O", 0.12, 1.7, -1.57], ["O", 0.12, -1.7, -1.57], ["Ga", -0.02, 3.08, -0.09], ["Ga", -0.02, -3.08, -0.09], ["Ga", -1.76, -1.53, -2.2], ["Ga", -1.76, 1.53, -2.19], ["O", 1.08, 0.0, 3.07], ["Ga", 0.09, -1.57, 2.88], ["Ga", 0.09, 1.57, 2.88], ["Ga", -3.29, 0.0, 0.5]]}, "notes": {"on all the methods": ["These values are for this defect alone, spread at random, with no clusters or precipitates. The higher concentrations may be far more than the crystal can dissolve.", "A charged defect comes with free carriers or with other defects that balance its charge, and their own scattering is left out, as is any heat that carriers conduct. For a shallow dopant, the free carriers can scatter more than the dopant does.", "The charge's pull on the ions is included only within the supercell. In 16 tests in r²SCAN, carrying it on to 11 Å by Coulomb's law typically raised the added resistivity by about 10% (from −4 to +21%), so it's probably a little low here, unless other charges screen that pull. The rates at the lowest frequencies typically rose by half, and at most nearly threefold, while some others fell. In 56 more tests it moved the lowest resonance by over 10% in about a tenth, and at most by a factor of two.", "Spin–orbit coupling is left out.", "In r²SCAN, the added resistivity at 1e20 per cm³ changes by 3.2% without the finest mesh of wavevectors, by relaxation times, and by 1.4% if the second neighbours' own force constants come from the strain alone.", "One of the pure crystal's shear moduli can be found from its long waves in two ways, which elasticity requires to agree. As speeds of sound, they differ by 8% in r²SCAN, probably from errors in the supercell's most distant force constants. ", "The pure crystal's own force constants and scattering rates were calculated once beforehand, in 1,291 core-hours, which the runs below leave out.", "VASP prints its BRMIX warning once in a charged cell's first, rough run, since that starts from neutral atoms' density. That one is harmless."]}, "run_times": ["r²SCAN relaxation in VASP (90 atoms): 1,248 s on 16 vCPUs (AMD EPYC).", "r²SCAN force constants in VASP, 5 runs (90 atoms): 1,461 to 4,176 s each on 16 vCPUs (AMD EPYC).", "the change in the force constants, and the supercell's stability, 4 runs: 2 s each on 4 vCPUs (AMD EPYC).", "r²SCAN relaxation in VASP, 2 runs (160 atoms): 495 to 1,662 s each on 32 vCPUs (AMD EPYC).", "r²SCAN force constants in VASP, 5 runs (160 atoms): 1,883 to 3,112 s each on 32 vCPUs (AMD EPYC, Intel Xeon).", "the T-matrix, and the Boltzmann equation in phono3py, 3 runs: 128 to 153 s each on 16 vCPUs (AMD EPYC, Intel Xeon).", "the scattering's phase shifts, for any resonances, 3 runs: 51 to 87 s each on 16 vCPUs (AMD EPYC).", "HSE06 relaxation in VASP (90 atoms): 1,661 s on 32 vCPUs (AMD EPYC).", "HSE06 force constants in VASP, 5 runs (90 atoms): 2,730 to 3,640 s each on 32 vCPUs (AMD EPYC, Intel Xeon).", "PBEsol relaxation in VASP (90 atoms): 521 s on 16 vCPUs (AMD EPYC).", "PBEsol force constants in VASP (90 atoms): 2,270 s on 16 vCPUs (AMD EPYC)."]}